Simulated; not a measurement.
{"formula": "KNaMg2P2", "space_group": "P4mm", "property": "refractive index and optical absorption", "method": {"name": "r²SCAN by independent particles, moved to HSE06's gap, without excitons, local fields, phonons or spin–orbit coupling", "program": "dft", "known_error": "In our tests on 54 crystals with direct gaps over 1.2 eV, it missed the refractive index measured below the gap by 3% on average, while Abbe numbers were about a quarter too high, and absorption near the edge was often only half the measured."}, "notes": ["The onsets share the error of HSE06's gap. In our tests on 150 semiconductors to which it gave 1 to 4 eV, HSE06 missed the measured gap by 0.3 eV on average, and was up to about 1 eV too narrow in ionic ones.", "The remaining notes are on the crystal's structure and ground state.", "The gap in r²SCAN is typically 20 to 30% too narrow, by our tests."], "values": {"refractive_index_at_long_wavelengths": 2.48, "electronic_permittivity": 6.13, "refractive_index_at_589_nm": 2.78, "refractive_index_at_589_nm_by_polarisation": {"across c": 2.81, "along c": 2.72}, "birefringence_at_long_wavelengths": 0.028, "birefringence_at_589_nm": 0.084, "abbe_number": null, "onset_of_direct_absorption_at_1_per_μm_eV": 2.22, "onset_above_band_gap_eV": 0.04, "onset_of_direct_absorption_at_10_per_μm_eV": 3.33, "direct_absorption_at_589_nm_per_μm": 0, "efficiency_of_an_ideal_solar_cell_0.5_μm_thick_by_direct_absorption_percent": 17.1}, "structure": {"cell": {"a": 4.38, "c": 7.285}, "sites": [["K", "1a", 0, 0, 0], ["Na", "1b", 0.5, 0.5, 0.277], ["Mg", "2c", 0.5, 0, 0.6309], ["P", "1a", 0, 0, 0.4361], ["P", "1b", 0.5, 0.5, 0.8267]], "relaxed_in": "r²SCAN", "starting_structure": "a calculated one from the Open Quantum Materials Database"}, "ground_state": {"method": "r²SCAN", "program": "dft", "energy_above_hull_meV_per_atom": 20, "magnetic_order": "none"}, "notes_on_the_results": {"notes": ["Every transition is moved up by 0.17 eV, which makes the least direct gap 2.19 eV, as in HSE06. That is also its band gap.", "The transition across r²SCAN's least direct gap, at Γ, is allowed: its Kane energy 2|p|²/m is 4.44 eV, as a mean over polarisations (6.7 across c and 0.00 along c). That is summed over the 2 transitions within about 0.03 eV of the lowest.", "Some polarisation reaches 1 per μm at 2.20 eV, and at 2.64 eV all of them do, a spread of 0.43 eV. By axis, it is first reached at 2.20 eV across c and 2.64 eV along c.", "Up to 9 eV, the mean ε₂, smoothed by 0.1 eV, has peaks of 15 at 4.3 eV and 11 at 5.3 eV.", "The mean index rises by 0.2431 from 656 to 486 nm, for an Abbe number of 7.3, which doesn't count, since the crystal absorbs at or near those wavelengths.", "Sunlight (AM1.5G) offers 10.9 mA/cm² above the band gap of 2.19 eV, of which a film 500 nm thick on a mirror, with no reflection at its front, absorbs 9.9. With only the radiative loss of a perfect absorber with that gap, a film's efficiency would be 17.1%."]}, "run_times": {"this_property": ["HSE06 single point (6 atoms, 64 k-points): 8 s on 16 vCPUs (Intel Xeon).", "r²SCAN single point with independent-particle optics (6 atoms, 128 k-points, 51 bands, k·p interpolation between the k-points): 17 s on 4 vCPUs (AMD EPYC).", "r²SCAN single point with independent-particle optics (6 atoms, 128 k-points, 1 k-point for the optics, 11 empty bands): 5 s on 4 vCPUs (AMD EPYC).", "Together these used 3.6 vCPU-minutes."]}}